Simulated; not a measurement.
{"formula": "C6H15N3O7", "space_group": "C2/c", "property": "relaxed structure and formation energy", "method": {"name": "r²SCAN+rVV10", "program": "dft", "known_error": "On molecular and organic crystals with hydrogen in our tests, none with a Hubbard U, it put 14 formation energies 0.1 eV per atom below their measured enthalpies, and made volumes 5% too small, on average. Its competing phases and elements may have used any of our builds. Put on one zero, their energies agreed within 0.13 meV per atom in nine of ten, but about one magnetic run in fifty ended in another state."}, "notes": ["The hull is built from a list of measured and predicted phases of these elements, in the same method. Most of those were relaxed by a learned potential and then loosely by DFT, which in a few left the potential's cell as it was.", "The formation energy leaves out zero-point energy, which matters with so much hydrogen, and in our tests those of compounds rich in N–H bonds lay 0.06 to 0.19 eV per atom below their measured enthalpies.", "The cohesive energy is relative to free atoms, and not to free molecules.", "An organic compound can lie far above the hull and still keep, since its bonds change only over high barriers.", "The groups are judged by their atoms' distances, and leave out bonds to metals.", "A label such as C1 counts that element's sites, in the structure's order.", "The formation energy is relative to graphite, H₂ molecules, O₂ molecules and N₂ molecules.", "Our list of phases has no other structure of this formula, so none was compared.", "In a crystal of molecules, the gap in r²SCAN+rVV10 was typically 35 to 45% narrower than by G₀W₀ in our tests."], "values": {"formation_energy_eV_per_atom": -0.545, "energy_above_hull_meV_per_atom": 236, "cohesive_energy_eV_per_atom": 4.27, "band_gap_eV": 4.14, "gap_is_direct": false, "least_direct_gap_eV": 4.17, "density_g_per_cm3": 1.62, "volume_Å3_per_atom": 7.99, "magnetic_order": "none", "covalent_groups_of_non_metals_per_formula_unit": {"C3H8NO2": 1, "C3H7NO2": 1, "NO3": 1}, "dimensions_of_bonding": 0, "is_polar": false, "nearest_neighbours_Å": {"H–N": 1.03, "C–H": 1.09, "H–O": 1.21, "C–O": 1.23, "O–N": 1.25}, "neighbours": {"C1": "2 H at 1.09 Å (109° apart), 1 N at 1.49 Å and 1 C at 1.51 Å (N–C–C 111°)", "C2": "2 H at 1.09 Å (106° apart) and 2 C at 1.51 Å (C–C–C 113°)", "C3": "2 O at 1.23 and 1.31 Å (123° apart) and 1 C at 1.51 Å", "H1": "2 O at 1.21 Å (180° apart)", "H2, H3, H4 and H6": "1 C at 1.09 Å", "H5 and H7": "1 N at 1.03 to 1.04 Å, facing 1 O at 1.80 to 1.85 Å (N–H···O 156 to 173°)", "H8": "1 N at 1.03 Å, facing 1 O at 2.12 Å (N–H···O 136°)", "O1 and O2": "1 N at 1.25 to 1.26 Å", "O3": "1 C at 1.23 Å", "O4": "1 H at 1.21 Å and 1 C at 1.31 Å", "N1": "3 O (1 at 1.25 and 2 at 1.26 Å)", "N2": "3 H (2 at 1.03 and 1 at 1.04 Å) and 1 C at 1.49 Å"}, "lowest_mixture_of_other_formulas": [{"formula": "(NH4)4(CO3)(HCO3)2·H2O", "space_group": "Fmm2", "share_of_atoms": 0.597, "formation_energy_eV_per_atom": -0.915, "structure_is_from": "the Materials Project"}, {"formula": "(NH4)2CO3·H2O", "space_group": "Pnma", "share_of_atoms": 0.274, "formation_energy_eV_per_atom": -0.855, "structure_is_from": "OQMD"}, {"formula": "C", "share_of_atoms": 0.129}], "energy_above_that_mixture_meV_per_atom": 236}, "measured": ["Measured at an unlisted temperature: a = 19.791 Å, b = 5.322 Å, c = 10.974 Å and β = 113.92° (Acta Crystallographica E, 2001; COD 2200716). The relaxed volume is 6.2% smaller. In the measured cell, the relaxed fractional coordinates put every atom but H within 0.07 Å of its measured place, and every H within 0.28 Å. A measured place of H is often rough, above all where it was found with X-rays, which hardly see H and put it too near the atom that it is bonded to.", "Measured: volume 8.52 Å³/atom (293 K, diffraction)."], "structure": {"cell": {"a": 19.227, "b": 5.179, "c": 10.797, "beta": 112.81}, "sites": [["C", "8f", 0.0916, 0.195, 0.5533], ["C", "8f", 0.1319, 0.048, 0.6822], ["C", "8f", 0.1821, 0.2188, 0.7947], ["H", "4c", 0.25, 0.25, 0], ["H", "8f", 0.0531, 0.0716, 0.4753], ["H", "8f", 0.0601, 0.358, 0.5691], ["H", "8f", 0.0902, 0.0426, 0.2142], ["H", "8f", 0.1177, 0.4367, 0.4256], ["H", "8f", 0.1663, 0.1091, 0.1686], ["H", "8f", 0.1695, 0.1615, 0.4606], ["H", "8f", 0.1887, 0.3984, 0.574], ["O", "4e", 0, 0.3338, 0.25], ["O", "8f", 0.0491, 0.303, 0.8442], ["O", "8f", 0.1931, 0.4477, 0.7772], ["O", "8f", 0.2132, 0.104, 0.9112], ["N", "4e", 0, 0.5749, 0.25], ["N", "8f", 0.1459, 0.3038, 0.4995]], "relaxed_in": "r²SCAN+rVV10", "before_relaxation": {"source": "a measured one from the Crystallography Open Database", "space_group": "C2/c", "cell": {"a": 19.791, "b": 5.322, "c": 10.974, "beta": 113.92}, "sites": [["C", "8f", 0.0934, 0.1853, 0.5532], ["C", "8f", 0.1332, 0.0474, 0.6828], ["C", "8f", 0.1828, 0.214, 0.7946], ["H", "4c", 0.25, 0.25, 0], ["H", "8f", 0.0597, 0.077, 0.485], ["H", "8f", 0.066, 0.324, 0.5621], ["H", "8f", 0.0973, 0.033, 0.2091], ["H", "8f", 0.1196, 0.386, 0.429], ["H", "8f", 0.1631, 0.083, 0.1728], ["H", "8f", 0.167, 0.179, 0.4712], ["H", "8f", 0.1805, 0.375, 0.562], ["O", "4e", 0, 0.3429, 0.25], ["O", "8f", 0.0478, 0.3106, 0.8442], ["O", "8f", 0.193, 0.4346, 0.777], ["O", "8f", 0.2135, 0.1038, 0.9102], ["N", "4e", 0, 0.575, 0.25], ["N", "8f", 0.1453, 0.2912, 0.4999]]}}, "notes_on_the_results": {"notes": ["DFT reaches this structure both by itself and after a learned potential has taken the relaxation's first steps. No distortion of lower symmetry was looked for, except any that an order of spins or orbitals brings, so the crystal may be unstable against one.", "Its volume ends 6% smaller than in the measured structure from which it began. The calculation leaves out thermal and zero-point expansion.", "The strongest bonds, judged by their lengths, form separate C₆H₁₅O₄N₂ and NO₃ groups, and the shortest contact between those is H–O at 1.80 Å. That joins two of one kind of part, and not parts of different kinds. Between atoms other than H it is O–N at 2.83 Å.", "No moments survive from a start with parallel spins.", "The band gap is indirect, from the zone-boundary point k = (0.5, 0.5, −0.5) to the zone-boundary point k = (1, 0, 0). The least direct gap lies at a point near k = (1, 0.4, 0). Here k is in the reciprocal axes of the conventional cell."]}, "run_times": {"relaxation_and_ground_state": ["The learned potential PET-MAD, first guess at the structure, which DFT may not use (62 atoms): 39 s on 4 vCPUs (AMD EPYC).", "r²SCAN+rVV10 single point, 2 runs (62 atoms, 24 k-points, spin-polarised): 14 to 16 s each on 16 vCPUs (Intel Xeon).", "r²SCAN+rVV10 relaxation, 4 runs (62 atoms): from 14 s (16 k-points, 9 steps) to 39 s (24 k-points, 13 steps) on 16 vCPUs (Intel Xeon), summing to 86 s.", "r²SCAN+rVV10 single point with band energies, 2 runs (62 atoms, 24 k-points): 17 s (bands at 30 k-points) and 33 s (bands at 62 k-points) on 16 vCPUs (Intel Xeon).", "Together these used 47 vCPU-minutes."]}}